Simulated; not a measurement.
{"formula": "Tb4FeGa12", "space_group": "Im-3m", "property": "relaxed structure and formation energy", "method": {"name": "r²SCAN", "program": "our DFT code", "known_error": "On magnetic metals in our tests, it missed measured formation enthalpies by 0.08 eV per atom and volumes by 2% on average. Its competing phases and elements may have used one too. Put on one zero, their energies agreed within 0.13 meV per atom in nine of ten, but about one magnetic run in fifty ended in another state."}, "notes": ["A learned potential took the relaxation's first steps, and DFT finished it. No distortion of lower symmetry was looked for, except any that an order of spins or orbitals brings, so the crystal may be unstable against one.", "The hull is built from a list of measured and predicted phases of these elements, in the same method. Most of those were relaxed by a learned potential and then loosely by DFT, which in a few left the potential's cell as it was.", "The states at the Fermi level are averaged over about 0.1 eV.", "A label such as Ga1 counts that element's sites, in the structure's order.", "Our list of phases has no other structure of this formula, so none was compared.", "Tb is calculated as trivalent, with its 4f electrons held in the core, so their moment and levels are left out. Its PAW file is pslibrary's, regenerated with an added f projector that was set by agreement with VASP.", "Holding 4f in the core leaves false steps in formation energy from one lanthanide to the next. The energy above the hull mostly cancels these steps. r²SCAN puts the magnetic metals Cr, Fe and Co too low in energy beside many of their compounds, so one that has been made can seem unstable, most of all where that element is among its competing phases. In our tests, the formation energies of CoSb, Co₂P, Zr₂Co, HfCo₂, FeGe, FeSi and Cr₃Si lay about 0.1 to 0.2 eV per atom above measured ones, but those of Pt's alloys with Cr or Fe (CrPt₃, FePt, FePt₃ and Fe₃Pt) lay about as far below. A frozen 4f shell overstates the lanthanides' contraction. In our r²SCAN tests against measured cells, insulators' volumes were typically 2% too large with Pr or Nd and 1 to 2% too small with Dy to Tm, against 0.5% too large with Y, La or Lu.", "r²SCAN can give a metal moments that are too large, or that the real one lacks, and can choose the wrong order."], "values": {"formation_energy_eV_per_atom": -0.573, "energy_above_hull_meV_per_atom": 9, "band_gap_eV": 0.0, "states_at_fermi_level_per_eV_per_atom": 0.25, "unenhanced_sommerfeld_coefficient_mJ_per_K2_per_mol_of_atoms": 0.58, "density_g_per_cm3": 8.11, "volume_Å3_per_atom": 18.4, "magnetic_order_without_4f_moments": "ferromagnetic", "kind_of_order_is_decided_in_this_method": true, "net_moment_without_4f_moments_μB_per_formula_unit": 1.94, "dimensions_of_bonding": 3, "is_polar": false, "nearest_neighbours_Å": {"Fe–Ga": 2.48, "Ga–Ga": 2.79, "Tb–Ga": 3.02}, "neighbours": {"Tb": "12 Ga (6 at 3.02 and 6 at 3.04 Å) [cuboctahedron]", "Fe": "6 Ga at 2.48 Å [octahedron]", "Ga1": "8 Ga (4 at 2.79 and 4 at 3.02 Å) and 4 Tb at 3.02 Å [cuboctahedron]", "Ga2": "1 Fe at 2.48 Å, 4 Ga at 2.79 Å and 4 Tb at 3.04 Å"}, "shortest_distances_of_other_pairs_Å": {"Tb–Fe": 3.7}, "lowest_mixture_of_other_formulas": [{"formula": "TbFeGa5", "space_group": "P4/mmm", "share_of_atoms": 0.412, "formation_energy_eV_per_atom": -0.395, "structure_is_by_analogy": true}, {"formula": "TbGa2", "space_group": "P6/mmm", "share_of_atoms": 0.353, "formation_energy_eV_per_atom": -0.785, "structure_is_from": "the Materials Project"}, {"formula": "TbGa3", "space_group": "P6_3/mmc", "share_of_atoms": 0.235, "formation_energy_eV_per_atom": -0.602, "structure_is_from": "the Materials Project"}], "energy_above_that_mixture_meV_per_atom": 9}, "measured": ["Measured at 298 K: a = 8.561 Å (Drake et al., Inorganic Chemistry, 2009; COD 4314512). The relaxed volume is 0.3% smaller. In the measured cell, the relaxed fractional coordinates put every atom within 0.04 Å of its measured place.", "The measured magnetic order of its Tb atoms is antiferromagnetic, from the magnetic susceptibility, on a flux-grown sample, at low temperature (Drake et al., Inorganic Chemistry, 2010). The calculation holds the 4f electrons of Tb in the core, and so leaves out their moments.", "The measured Néel temperature of its Tb atoms is 26 K, from the magnetic susceptibility's maximum, on a flux-grown sample (Drake et al., Inorganic Chemistry, 2010). The calculation holds the 4f electrons of Tb in the core, and so leaves out their moments.", "A real order can be non-collinear, or repeat over a longer distance than any of the few arrangements that are calculated.", "Measured: volume 18.45 Å³/atom (298 K, diffraction)."], "structure": {"cell": {"a": 8.552}, "sites": [["Tb", "8c", 0.25, 0.25, 0.25], ["Fe", "2a", 0, 0, 0], ["Ga", "12d", 0.25, 0, 0.5], ["Ga", "12e", 0.2897, 0, 0]], "relaxed_in": "r²SCAN", "before_relaxation": {"source": "a measured one from the Crystallography Open Database", "space_group": "Im-3m", "cell": {"a": 8.561}, "sites": [["Tb", "8c", 0.25, 0.25, 0.25], ["Fe", "2a", 0, 0, 0], ["Ga", "12d", 0.25, 0, 0.5], ["Ga", "12e", 0.285, 0, 0]]}}, "notes_on_the_results": {"notes": ["The formation energy is relative to hcp Tb (taken without spin, though weak 5d moments would lower it by about 20 meV per atom), ferromagnetic bcc Fe and α-Ga.", "The relaxed crystal is itself among the listed phases, one from the Materials Project, and the Materials Project or the COD lists a sample in its space group."]}, "run_times": {"relaxation_and_ground_state": ["The learned potential PET-OMat, first guess at the structure, which DFT may not use (17 atoms): 9 s on 4 vCPUs (AMD EPYC).", "Our DFT code, r²SCAN single point, 3 runs (17 atoms): from 11 s (3×3×3 k-mesh, spin-polarised) to 27 s (6×6×6 k-mesh, spin-polarised, light settings) on 4 vCPUs (AMD EPYC), summing to 53 s.", "Our DFT code, r²SCAN single point, 7 runs (spin-polarised): from 13 s (17 atoms, 256 k-points, light settings) to 2.4 min (68 atoms, 64 k-points, light settings) on 16 vCPUs (AMD EPYC), summing to 5.4 min.", "Our DFT code, r²SCAN relaxation, 2 runs (spin-polarised): 13 s (17 atoms, 5×5×5 k-mesh, 4 steps) and 65 s (34 atoms, 75 k-points, 5 steps) on 16 vCPUs (AMD EPYC).", "Our DFT code, r²SCAN relaxation, 2 runs (34 atoms, spin-polarised, 4 steps): 8.7 min (75 k-points) and 21 min (144 k-points) on 32 vCPUs (AMD EPYC).", "Our DFT code, r²SCAN single point, 2 runs (34 atoms, 144 k-points, spin-polarised): 7.8 to 9.8 min each on 16 vCPUs (AMD EPYC).", "Our DFT code, r²SCAN single point with band energies (17 atoms, 256 k-points, bands at 47 k-points, spin-polarised): 26 s on 16 vCPUs (AMD EPYC).", "Together these used 22 vCPU-hours."]}}